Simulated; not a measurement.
{"material": "Pd(111) on TiSi₂(111) (C54 structure)", "family": "metal films on ceramics with which they would react", "design": {"metal": "Pd(111)", "substrate": "TiSi2(111)"}, "interface": "Pd(111) on TiSi₂(111) (C54 structure)", "metal_structure": "fcc", "model": "A clean film on a clean face, at 0 K. It is strained to a common cell with at least six of its atoms to a layer, and never to a smaller one or a multiple of that, even where the two lattices match, so it usually meets the face at many different sites. The work of adhesion is the work to part them, or twice the metal's surface energy if that is less. The contact angle follows from it by the Young–Dupré equation.", "method": "r²SCAN+rVV10 with PAW at 450 eV, in the DFT code. The learned potential PET-MAD searched for the face's reconstruction and the film's placing, and DFT relaxed the lowest that it found, with the ceramic's lower half held and the film's outer layers rigid. There is no dipole correction. Each material's crystal and surface energy, and an insulator's band edges, were calculated once beforehand, and aren't among this design's timed runs.", "check_against_measurements": {"summary": "This method failed its check. On 45 pairs that would react, changes in the work of adhesion were 1.3 J/m² from those of liquid drops, mostly read at second hand, where 0.45 was allowed and predicting none gives 0.94. Under half of the large changes had the right sign. The drops' works were divided by 0.78, for temperature. A real drop lies on the products of its reaction, while this film lies on the unreacted crystal. The angle was not scored, and the height and any barrier are unchecked.", "properties": {}}, "work_of_adhesion_J_per_m2": 3.78, "work_to_part_J_per_m2": 4.06, "work_to_part_before_sides_relax_J_per_m2": 5.09, "work_to_part_by_PET_MAD_J_per_m2": 3.6, "given_back_as_sides_relax_J_per_m2": {"film": 0.63, "ceramic": 0.4}, "contact_angle_degrees": 0, "metal_surface_energy_J_per_m2": 1.89, "ceramic_surface_energy_mean_of_both_faces_J_per_m2": 1.87, "first_layer_above_highest_ceramic_atom_angstrom": 1.4, "first_layer_to_nearest_ceramic_atom": {"Pd–Si": {"least_angstrom": 2.18, "mean_angstrom": 2.32, "film_atoms": 7, "film_atoms_near_the_least": 7, "near_means_within_angstrom": 0.35}, "Pd–Ti": {"least_angstrom": 2.85, "mean_angstrom": 2.98, "film_atoms": 7, "film_atoms_near_the_least": 7, "near_means_within_angstrom": 0.35}}, "in_the_top_angstrom_of_a_cell_of_the_bare_face": "2 Si and 1 Ti", "area_angstrom2": 44.9, "film_principal_strains": [-0.0038, -0.0178], "angle_as_laid_between_film_shortest_in_plane_bond_and_face_shortest_repeat_degrees": 29.6, "k_mesh": [6, 3, 1], "crystals": ["TiSi₂ is indexed in Fddd, with a = 4.771 Å, b = 8.210 Å, c = 8.514 Å, as DFT relaxed it. It started from the Crystallography Open Database's entry 1532210, which PET-MAD relaxed first."], "structure_relaxed_by_PET_MAD": {"cell_angstrom": [[4.748, 0.0, 0.0], [-2.351, 9.46, 0.0], [0.0, 0.0, 29.801]], "elements": ["Si", "Si", "Si", "Si", "Ti", "Ti", "Ti", "Ti", "Si", "Si", "Si", "Si", "Si", "Si", "Si", "Si", "Ti", "Ti", "Ti", "Ti", "Si", "Si", "Si", "Si", "Si", "Si", "Si", "Si", "Ti", "Ti", "Ti", "Ti", "Si", "Si", "Si", "Si", "Pd", "Pd", "Pd", "Pd", "Pd", "Pd", "Pd", "Pd", "Pd", "Pd", "Pd", "Pd", "Pd", "Pd", "Pd", "Pd", "Pd", "Pd", "Pd", "Pd", "Pd", "Pd", "Pd", "Pd", "Pd", "Pd", "Pd", "Pd"], "positions_angstrom": [[1.076, 2.64, 5.5], [2.275, 7.371, 5.5], [2.355, 0.714, 6.138], [-1.194, 5.444, 6.138], [3.512, 2.984, 6.47], [-0.037, 7.714, 6.47], [4.685, 0.208, 7.251], [1.135, 4.938, 7.251], [1.142, 2.415, 7.841], [2.341, 7.145, 7.841], [3.533, 4.353, 8.609], [-0.017, 9.083, 8.609], [3.456, 1.83, 8.888], [-0.093, 6.56, 8.888], [1.099, 3.791, 9.843], [2.298, 8.522, 9.843], [1.129, 1.25, 10.164], [2.328, 5.981, 10.164], [3.483, 3.162, 11.077], [-0.04, 7.902, 11.086], [3.528, 0.644, 11.42], [-0.01, 5.355, 11.411], [1.116, 2.565, 12.353], [2.386, 7.276, 12.356], [1.077, 0.071, 12.635], [2.271, 4.781, 12.615], [3.365, 2.003, 13.522], [-0.07, 6.742, 13.443], [-0.066, 4.212, 13.898], [1.186, 8.917, 13.859], [0.811, 1.413, 14.827], [2.463, 6.079, 14.768], [2.28, 3.541, 15.109], [-1.097, 8.33, 15.357], [3.036, 0.908, 15.858], [0.202, 6.144, 15.754], [3.921, 9.561, 17.475], [1.5, 8.182, 16.62], [-0.678, 12.256, 17.278], [1.739, 11.072, 17.658], [-0.771, 14.921, 17.486], [1.62, 13.658, 16.798], [1.452, 16.376, 17.543], [0.803, 9.565, 19.74], [3.134, 8.237, 19.784], [0.765, 12.32, 19.77], [3.207, 10.935, 19.829], [0.792, 14.972, 19.762], [3.124, 13.611, 19.676], [-1.573, 16.344, 19.721], [2.353, 9.586, 22.054], [-0.025, 8.234, 22.054], [2.359, 12.288, 22.054], [-0.018, 10.937, 22.054], [2.366, 14.992, 22.054], [-0.011, 13.64, 22.054], [-0.005, 16.343, 22.054], [3.935, 9.585, 24.301], [1.558, 8.234, 24.301], [-0.806, 12.288, 24.301], [1.564, 10.937, 24.301], [-0.799, 14.991, 24.301], [1.571, 13.64, 24.301], [1.578, 16.343, 24.301]]}, "structure_relaxed_by_DFT": {"cell_angstrom": [[4.748, 0.0, 0.0], [-2.351, 9.46, 0.0], [0.0, 0.0, 29.801]], "elements": ["Si", "Si", "Si", "Si", "Ti", "Ti", "Ti", "Ti", "Si", "Si", "Si", "Si", "Si", "Si", "Si", "Si", "Ti", "Ti", "Ti", "Ti", "Si", "Si", "Si", "Si", "Si", "Si", "Si", "Si", "Ti", "Ti", "Ti", "Ti", "Si", "Si", "Si", "Si", "Pd", "Pd", "Pd", "Pd", "Pd", "Pd", "Pd", "Pd", "Pd", "Pd", "Pd", "Pd", "Pd", "Pd", "Pd", "Pd", "Pd", "Pd", "Pd", "Pd", "Pd", "Pd", "Pd", "Pd", "Pd", "Pd", "Pd", "Pd"], "positions_angstrom": [[1.076, 2.64, 5.5], [2.275, 7.371, 5.5], [2.355, 0.714, 6.138], [-1.194, 5.444, 6.138], [3.512, 2.984, 6.47], [-0.037, 7.714, 6.47], [4.685, 0.208, 7.251], [1.135, 4.938, 7.251], [1.142, 2.415, 7.841], [2.341, 7.145, 7.841], [3.533, 4.353, 8.609], [-0.017, 9.083, 8.609], [3.456, 1.83, 8.888], [-0.093, 6.56, 8.888], [1.099, 3.791, 9.843], [2.298, 8.522, 9.843], [1.129, 1.25, 10.164], [2.328, 5.981, 10.164], [3.457, 3.167, 11.072], [-0.057, 7.906, 11.081], [3.514, 0.653, 11.427], [-0.036, 5.364, 11.413], [1.078, 2.575, 12.333], [2.37, 7.274, 12.342], [1.062, 0.08, 12.644], [2.266, 4.776, 12.628], [3.342, 2.0, 13.537], [-0.061, 6.736, 13.471], [-0.084, 4.196, 13.898], [1.152, 8.914, 13.827], [0.798, 1.415, 14.874], [2.432, 6.08, 14.79], [2.274, 3.567, 15.133], [-1.078, 8.305, 15.321], [3.036, 0.878, 15.831], [0.154, 6.047, 15.771], [3.935, 9.511, 17.44], [1.481, 8.145, 16.547], [-0.675, 12.192, 17.261], [1.744, 10.982, 17.63], [-0.783, 14.864, 17.448], [1.638, 13.576, 16.804], [1.42, 16.338, 17.517], [0.826, 9.531, 19.718], [3.165, 8.205, 19.751], [0.811, 12.292, 19.722], [3.241, 10.904, 19.781], [0.818, 14.942, 19.724], [3.167, 13.582, 19.656], [-1.546, 16.313, 19.667], [2.381, 9.562, 21.999], [0.004, 8.211, 21.999], [2.387, 12.265, 21.999], [0.01, 10.914, 21.999], [2.394, 14.968, 21.999], [0.017, 13.617, 21.999], [0.023, 16.32, 21.999], [3.963, 9.562, 24.246], [1.586, 8.211, 24.246], [-0.778, 12.265, 24.246], [1.593, 10.914, 24.246], [-0.771, 14.968, 24.246], [1.599, 13.617, 24.246], [1.606, 16.32, 24.246]]}, "work_of_adhesion_is_capped": "The calculated work to part is larger than the metal's own work of cohesion, so the work of adhesion is the latter. The work to part is the interface's, and a margin of under about 0.1 J/m² doesn't settle which would break first.", "notes_on_the_results": {"warnings": ["By PET-MAD's energies of known phases, these two would react, by 0.51 eV an atom. This is their contact before any new phase has grown."]}, "run_times": ["search of a film's placings with PET-MAD (64 atoms): 65 s on 16 vCPUs (AMD EPYC).", "r²SCAN+rVV10 relaxation of a slab, 5 runs (28 to 64 atoms): 34 to 606 s each on 16 vCPUs (Intel Xeon)."]}